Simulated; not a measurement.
{"reaction": "SbH2(SMe) → SbH + MeSH", "what": "Reductive elimination of H–SMe from dihydrido(methanethiolato)antimony, in the gas", "ligands": {"SMe": "methanethiolato"}, "about": "Each species is calculated as one uncharged molecule in vacuum, in its lowest form found, whatever its form in a real solid, liquid or vapour. Molecules are chosen to fill series, and some have never been made.", "series": ["Reductive elimination of H–SMe from MH2(SMe), in the gas", "Reductive elimination of H–X from SbH2X, in the gas"], "method": {"program": "The DFT code, in Gaussian basis sets, with all electrons and scalar relativity (X2C).", "structures": "Shapes, conformers and spins were searched with the learned potential OrbMol-v2. The lowest few of each spin were then relaxed in PBE0-D3(BJ), which also gave the harmonic vibrations. That used x2c-TZVPPall on C and H, and the energies' basis on other atoms.", "energies": "Single points on those structures, each with a search for lower electronic states, in x2c-TZVPPall (quadruple zeta from K on) with added diffuse functions, and with no counterpoise correction. Open shells are unrestricted, and so is a singlet where that lowers it. Each species has the spin that is lowest in ωB97M-V, which is the main method. ωB97M(2) is a double hybrid.", "CCSD(T)": "On restricted Hartree–Fock orbitals, in x2c-TZVPPall, plus MP2's change on going to x2c-QZVPPall with added diffuse functions. Hf to Hg instead have cc-pwCVTZ-PP and cc-pwCVQZ-PP, with core potentials. The valence is correlated, with any shells just under it, and the rest is frozen. It isn't extrapolated to a complete basis.", "thermal_terms": "An ideal gas at 1 bar, of rigid rotors with PBE0-D3(BJ)'s unscaled harmonic vibrations. The entropy of modes under about 100 cm⁻¹ is damped by Grimme's formula. Only one conformer counts, so entropies and free energies of floppy molecules are rough. All the methods share these terms, and the spin–orbit shift.", "charges_and_bond_orders": "Intrinsic charges and spin populations come from the DFT code's own form of intrinsic atomic orbitals, and bond orders are Wiberg–Mayer indices in similar orbitals.", "spin_orbit_coupling": "Its shift is that of self-consistent two-component PBE0, in a triple-zeta basis with spin–orbit core potentials on heavy atoms. A light degenerate radical has its first-order lowering instead, and a free F, Cl or Br atom has its hydride's shift plus that lowering (an atom's from the DFT code's built-in PBE atom)."}, "check_against_measurements": "This reaction counts as unchecked, as the check had too few cases like it. On 16 measured enthalpies of reductive elimination (of H2, CH4, SiH4 or a halogen, mostly from groups 13 and 14), ωB97M-V is off by a mean of 11 kJ/mol (3.7%), and passes the marks that were set beforehand.", "check_of_the_search": "Of 139 random reactions that were searched again, with 2.5 times the effort and other random starts, 0 of 263 species and 2 of 32 saddles came out over 4 kJ/mol lower. The largest fall in a barrier was 41 kJ/mol (13%). The reaction enthalpies moved by a mean of 0.1 kJ/mol (0.04%). That leaves out 1 whose repeat hadn't ended.", "products_less_reactants": {"enthalpy_at_298_K_kJ_per_mol": {"ωB97M-V": 128.8, "PBE0-D3(BJ)": 137.1, "r²SCAN-D4": 131.9, "ωB97M(2)": 133.5, "CCSD(T)": 126.9}, "agreement": "The 5 values agree on its sign. They span 10 kJ/mol, or 8% of ωB97M-V's.", "its_parts_kJ_per_mol": {"ωB97M-V electronic energy": 134.0, "spin–orbit shift": -4.2, "PBE0-D3(BJ) zero-point energy": -5.3, "heating to 298 K": 4.3}, "PBE0-D3(BJ)_entropy_at_298_K_J_per_mol_K": 140, "ωB97M-V_Gibbs_energy_at_1_bar_kJ_per_mol": {"298 K": 87, "500 K": 58, "700 K": 30}, "D3(BJ)_dispersion's_part_of_PBE0's_value_kJ_per_mol": 9.0}, "barrier": {"path": "One step, in the reactant's spin, in which a hydrogen moves from the centre to the ligand, which leaves. No other mechanism was searched, and one may be faster. No saddle in the product's spin was searched, nor the crossing to it, so the real rate may be higher or lower by powers of ten.", "search": "It's the lowest found in 16 tries with the learned potential OrbMol-v2, refined in PBE0-D3(BJ). It was followed downhill to both sides in PBE0-D3(BJ) too.", "check_against_measurements": "This reaction counts as unchecked, as the check had too few cases like it. A check on 9 measured activation energies (of β-hydride elimination from alkyls of B, Al and Ga, and of the decay of SiH4, Si2H6 and GeH4) missed its marks, as only 5 gave a saddle in PBE0. With ωB97M-V added for such saddles, 9 of the same cases give one, and ωB97M-V is off by a mean of 10 kJ/mol (6.3%), and most on Si2H6, whose saddle lies under its products. Its changes between like molecules are 83% off, and too few are clear for a verdict.", "notes": ["The saddle is a singlet, and leads to products of that spin or to their complex. Reaching the triplet product needs a change of spin, and a saddle in that spin may lie lower."], "from_the_separate_reactants_to_the_saddle_without_tunnelling": {"enthalpy_at_298_K_kJ_per_mol": {"ωB97M-V": 158.7, "PBE0-D3(BJ)": 146.9, "r²SCAN-D4": 143.3, "ωB97M(2)": 157.4, "CCSD(T)": 153.2}, "agreement": "The 5 values agree on its sign. They span 15 kJ/mol, or 10% of ωB97M-V's.", "its_parts_kJ_per_mol": {"ωB97M-V electronic energy": 166.7, "spin–orbit shift": -2.2, "PBE0-D3(BJ) zero-point energy": -5.4, "heating to 298 K": -0.3}, "PBE0-D3(BJ)_entropy_at_298_K_J_per_mol_K": 5, "ωB97M-V_Gibbs_energy_at_1_bar_kJ_per_mol": {"298 K": 157, "500 K": 156, "700 K": 156}, "D3(BJ)_dispersion's_part_of_PBE0's_value_kJ_per_mol": 0.0}, "saddle_in_PBE0-D3(BJ)": {"imaginary_wavenumber_cm⁻¹": 577, "breaking": [{"bond": "Sb–H", "length_Å": 1.977, "order": 0.44}, {"bond": "Sb–S", "length_Å": 2.611, "order": 0.85}], "forming": [{"bond": "S–H", "length_Å": 1.528, "order": 0.55}], "moving_hydrogen's_intrinsic_charge_e": 0.09, "centre's_intrinsic_charge_e": -0.02, "atoms_Å": "Sb 0.000 0.000 0.000; H -1.330 -1.094 0.970; H -0.733 -0.745 -1.356; C -1.837 0.535 2.713; S -2.380 0.011 1.075; H -0.940 -0.021 2.993; H -2.635 0.324 3.422; H -1.615 1.600 2.705"}}, "rates": {"method": "Transition-state theory for this one path, with no tunnelling or recrossing. It's capped where the step or its reverse would outrun the collisions of hard spheres 5 Å across. No saddle in the product's spin was searched, nor the crossing to it, so the real rate may be higher or lower by powers of ten. It's the forward rate alone, in the high-pressure limit, so a small molecule at a reactor's pressure can be far slower, and a surface far faster. The rates aren't checked against measurements, and an error of 10 kJ/mol changes one 8-fold at 300 °C. The methods share their entropies, whose error can be tenfold too, and isn't in the spread.", "200 °C": {"log10_of_the_rate_per_s": {"ωB97M-V": -4.3, "PBE0-D3(BJ)": -3.0, "r²SCAN-D4": -2.6, "ωB97M(2)": -4.1, "CCSD(T)": -3.7}, "spread_across_methods_in_powers_of_ten": 1.7, "in_ωB97M-V": {"set_by": "the saddle", "ΔH_kJ_per_mol": 158, "log10_of_the_prefactor_of_exp(−ΔH/RT)_per_s": 13.1}}, "300 °C": {"log10_of_the_rate_per_s": {"ωB97M-V": -1.2, "PBE0-D3(BJ)": -0.1, "r²SCAN-D4": 0.2, "ωB97M(2)": -1.1, "CCSD(T)": -0.7}, "spread_across_methods_in_powers_of_ten": 1.4, "in_ωB97M-V": {"set_by": "the saddle", "ΔH_kJ_per_mol": 157, "log10_of_the_prefactor_of_exp(−ΔH/RT)_per_s": 13.2}}, "400 °C": {"log10_of_the_rate_per_s": {"ωB97M-V": 1.0, "PBE0-D3(BJ)": 1.9, "r²SCAN-D4": 2.2, "ωB97M(2)": 1.1, "CCSD(T)": 1.4}, "spread_across_methods_in_powers_of_ten": 1.2, "in_ωB97M-V": {"set_by": "the saddle", "ΔH_kJ_per_mol": 157, "log10_of_the_prefactor_of_exp(−ΔH/RT)_per_s": 13.2}}}, "species": [{"species": "SbH2(SMe)", "name": "dihydrido(methanethiolato)antimony", "formula": "CH5SSb", "spin": "singlet", "starts_relaxed": {"by the learned potential": 24, "by DFT, until clearly higher": 4}, "in_PBE0-D3(BJ)": {"bonds_to_the_centre": [{"ligand": "H", "count": 2, "distances_Å": {"Sb–H": 1.716}, "bond_order": 0.95, "relaxed_force_constant_N_per_m": 218, "ligand's_intrinsic_charge_e": -0.11}, {"ligand": "SMe", "count": 1, "distances_Å": {"Sb–S": 2.409}, "bond_order": 0.98, "relaxed_force_constant_N_per_m": 186, "ligand's_intrinsic_charge_e": -0.21}], "angles_degrees": {"H–Sb–H": [90], "H–Sb–S": [95]}, "centre's_charge_e": {"intrinsic": 0.43, "Bader": 1.04}, "dipole_moment_D": 1.35, "highest_filled_level_eV": -6.81, "orbital_gap_eV": 5.71, "zero_point_energy_kJ_per_mol": 138.0, "entropy_at_298_K_J_per_mol_K": 325, "strongest_harmonic_infrared_bands_[cm⁻¹,km/mol]": [[351, 24], [624, 47], [842, 33], [975, 21], [1928, 313]], "atoms_Å": "Sb 0.000 0.000 0.000; H 0.219 -0.458 1.640; H 0.100 1.656 0.439; C 3.145 0.630 0.798; S 2.328 -0.203 -0.587; H 2.927 0.124 1.738; H 2.838 1.673 0.860; H 4.217 0.582 0.607"}}, {"species": "SbH", "name": "antimony monohydride", "formula": "HSb", "spin": "triplet", "⟨S²⟩_in_ωB97M-V": 2.005, "spins_tried": ["singlet", "triplet"], "starts_relaxed": {"by the learned potential": 18, "by DFT, until clearly higher": 2}, "in_PBE0-D3(BJ)": {"bonds_to_the_centre": [{"ligand": "H", "count": 1, "distances_Å": {"Sb–H": 1.716}, "bond_order": 0.99, "relaxed_force_constant_N_per_m": 221, "ligand's_intrinsic_charge_e": -0.08}], "centre's_charge_e": {"intrinsic": 0.08, "Bader": 0.33}, "centre's_intrinsic_spin_population": 2.05, "dipole_moment_D": 0.19, "highest_filled_level_eV": -6.46, "orbital_gap_eV": 3.59, "zero_point_energy_kJ_per_mol": 11.6, "entropy_at_298_K_J_per_mol_K": 212, "strongest_harmonic_infrared_bands_[cm⁻¹,km/mol]": [[1936, 176]], "atoms_Å": "Sb 0.000 0.000 0.000; H -1.532 -0.690 0.351"}}, {"species": "MeSH", "name": "methanethiol", "formula": "CH4S", "smiles": "CS", "spin": "singlet"}], "run_times": ["search over shapes, conformers and spins, with the learned potential OrbMol-v2, 3 runs (2 to 8 atoms): 10 to 28 s each on 4 vCPUs (AMD EPYC).", "PBE0-D3(BJ) relaxations and vibrations, in the DFT code, 3 runs (2 to 8 atoms): 24 to 141 s each on 4 vCPUs (AMD EPYC).", "single points in four functionals, with PBE0's charges and bond orders, in the DFT code, 4 runs (2 to 8 atoms): 19 to 111 s each on 4 vCPUs (AMD EPYC).", "PBE0 single points without and with spin–orbit coupling, in the DFT code, 4 runs (2 to 8 atoms): 6 to 11 s each on 4 vCPUs (AMD EPYC).", "CCSD(T) in a triple-zeta basis, and MP2 in a quadruple-zeta one, in the DFT code, 2 runs (8 atoms): 24 to 29 s each on 8 vCPUs (AMD EPYC).", "CCSD(T) in a triple-zeta basis, and MP2 in a quadruple-zeta one, in the DFT code, 2 runs (2 to 6 atoms): 8 to 13 s each on 4 vCPUs (AMD EPYC).", "search for the saddle point, with the learned potential OrbMol-v2 (8 atoms): 70 s on 4 vCPUs (AMD EPYC).", "PBE0-D3(BJ) saddle search and vibrations, in the DFT code (8 atoms): 212 s on 4 vCPUs (AMD EPYC)."]}